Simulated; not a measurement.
{"formula": "Ga(SO4)F", "space_group": "P-1", "property": "surface energy and band edges", "of": {"face": "(1 0 0)", "termination": "half a plane of O, with S at 1.43 Å, half a plane of O at 1.56 Å and O at 1.99 Å beneath it as cut"}, "method": {"name": "r²SCAN on a slab, with HSE06 for the band edges that are marked so", "program": "dft", "known_error": "In our tests on ten faces, ionisation energies were on average 0.4 eV off in HSE06 and 0.8 in r²SCAN, and up to 1.1 and 1.7 too low (MgO), and seven faces' affinities 0.3 and 0.4 eV off on average, and up to 0.9 and 1.2; the surface energy is untested."}, "notes": ["The band edges are the crystal's own, and leave out the face's states in the gap.", "The cut isn't flat, but goes round some atoms.", "The cut breaks 5.9 Ga–O (1.95 Å) bonds per nm², for the two new faces together.", "The slab is bare and stoichiometric. A learned potential (PET-OMat) chose its cut and starting positions, from which r²SCAN relaxed it, with its middle held. A reconstruction may have been missed.", "The remaining notes are on the crystal's structure and ground state.", "The gap in r²SCAN is typically 20 to 30% too narrow, by our tests."], "caution": "Some of these results are doubtful; see the notes after them.", "structure": {"cell": {"a": 5.101, "b": 5.053, "c": 7.24, "alpha": 67.61, "beta": 68.44, "gamma": 83.83}, "sites": [["Ga", "1a", 0, 0, 0], ["Ga", "1g", 0, 0.5, 0.5], ["S", "2i", 0.3595, 0.0698, 0.2616], ["O", "2i", 0.2403, 0.2016, 0.4229], ["O", "2i", 0.2159, 0.1703, 0.1045], ["O", "2i", 0.3392, 0.8433, 0.8468], ["O", "2i", 0.3325, 0.7541, 0.369], ["F", "2i", 0.0627, 0.351, 0.7628]], "relaxed_in": "r²SCAN", "starting_structure": "a calculated one from the Open Quantum Materials Database", "slab": {"atoms": 70, "thickness_A": 23.7, "surface_cell": {"a": 5.05, "b": 7.08, "gamma": 108.9}}}, "values": {"surface_energy_J_per_m2": 0.52, "ionisation_energy_eV": 10.54, "electron_affinity_eV": 5.27, "ionisation_energy_hse06_eV": 11.49, "electron_affinity_hse06_eV": 4.93, "gap_at_face_eV": 4.16, "filled_surface_states_above_valence_top_eV": 1.12, "tensile_surface_stress_averaged_over_directions_N_per_m": 0.8, "outer_atoms_move_out_from_slab_middle_A": {"O": 0.06}}, "ground_state": {"method": "r²SCAN", "program": "dft", "energy_above_hull_meV_per_atom": 0, "magnetic_order": "none"}, "notes_on_the_results": {"notes": ["The surface stress isn't converged with thickness: a thinner slab gives 0.5 N/m."]}, "run_times": {"this_property": ["The learned potential PET-OMat, first guess at the structure, which DFT may not use (14 atoms): 12 s on 4 vCPUs (AMD EPYC).", "The learned potential PET-OMat, screening and relaxations of candidate slabs, 3 runs (at most 128 atoms): from 2.5 min (1 face) to 14 min (15 faces) on 16 vCPUs (AMD EPYC), summing to 20 min.", "r²SCAN relaxation in a fixed cell, 6 runs (cell with vacuum): from 22 s (42 atoms, 12 k-points, 8 steps) to 85 s (84 atoms, 9 k-points, 7 steps) on 16 vCPUs, summing to 4.0 min.", "r²SCAN single point, 8 runs: from 7 s (28 atoms, 36 k-points) to 35 s (70 atoms, 12 k-points, cell with vacuum) on 16 vCPUs, summing to 2.3 min.", "r²SCAN single point, 4 runs: from 14 s (14 atoms, 72 k-points) to 41 s (42 atoms, 6 k-points, cell with vacuum) on 4 vCPUs (Intel Xeon), summing to 1.8 min.", "r²SCAN single point with band energies, 3 runs (cell with vacuum): from 31 s (70 atoms, 12 k-points, bands at 29 k-points) to 62 s (84 atoms, 9 k-points, bands at 20 k-points) on 16 vCPUs, summing to 2.2 min.", "r²SCAN single point with band energies, 2 runs (14 atoms, bands at 1 k-point): 10 s (48 k-points) and 11 s (45 k-points) on 4 vCPUs (Intel Xeon).", "HSE06 single point with band energies (14 atoms, 45 k-points, bands at 3 k-points): 12 s on 16 vCPUs (AMD EPYC).", "HSE06 single point, 3 runs (cell with vacuum): from 27 s to 39 s (both of those: 42 atoms, 6 k-points) on 16 vCPUs, summing to 95 s.", "Together these used 8.1 vCPU-hours.", "These runs were for 3 cuts of its faces together."]}}